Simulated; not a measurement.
{"formula": "FePd3Pt4", "space_group": "I4/mmm", "property": "orbital make-up of the electronic states", "method": {"name": "r²SCAN, with Löwdin's projections of the states", "program": "our DFT code", "known_error": "In our tests on 61 crystals, our DFT code and VASP agreed within 0.05 eV on a centre and 1 point on a share nine times in ten, but another choice of orbitals often changes a share by 10 to 60% of itself, and typically moves a centre by 0.1 eV, or by 0.3 for an early metal's d and 0.7 for a metal's p."}, "notes": ["Our DFT code projects the states on free atoms' orbitals, made orthogonal by Löwdin's method, and our own script averages over energy, so counts and shares are approximate.", "A shell's centre is the mean energy of the middle 80% of its filled states, over all its element's atoms, and its marks are the means around their 10% and 90% points. Its count includes its share of the bonds, so a formally empty shell has one too.", "Energies are from the Fermi level, and states are counted down to −12 eV. A shell may have gaps between its marks, so its centre is a mean and needn't be a level. Weight in a distant band can pull a mark far out, and the centre too.", "Densities of states are of both spins, and are converged to about 5%, except beside narrow peaks and in dips. Those at the Fermi level are averaged over about 0.1 eV, so beside a steep edge they take in its tail.", "The rest of the states lies in shells that aren't named, such as most elements' outer s, or in no orbital, as between the atoms. Most metals' empty p shells aren't projected on, so their neighbours' counts and shares take in part of that weight.", "These states are calculated without spin–orbit coupling, which would split Pt 5d.", "The remaining notes are on the crystal's structure and ground state.", "r²SCAN puts the magnetic metals Cr, Fe and Co too low in energy beside many of their compounds, so one that has been made can seem unstable, most of all where that element is among its competing phases.", "r²SCAN can give a metal moments that are too large, or that the real one lacks, and can choose the wrong order."], "structure": {"cell": {"a": 3.897, "c": 15.632}, "sites": [["Fe", "2a", 0, 0, 0], ["Pd", "2b", 0, 0, 0.5], ["Pd", "4e", 0, 0, 0.2521], ["Pt", "8g", 0, 0.5, 0.1205]], "relaxed_in": "r²SCAN", "starting_structure": "a calculated one from the Alexandria database"}, "values": {"filled_shells": {"Fe 3d": {"electrons_per_atom": 6.3, "centre_eV": -4.11, "lower_mark_eV": -6.0, "upper_mark_eV": -1.4}, "Pd 4d": {"electrons_per_atom": 9.2, "centre_eV": -2.95, "lower_mark_eV": -5.5, "upper_mark_eV": -0.8}, "Pt 5d": {"electrons_per_atom": 9.0, "centre_eV": -3.29, "lower_mark_eV": -5.7, "upper_mark_eV": -0.8}}, "states_at_the_fermi_level_per_eV_per_atom": 0.65, "mean_states_per_eV_per_atom_in_ranges_from_the_fermi_level": {"−1.5 to 0 eV": 1.28, "−0.3 to 0 eV": 0.91, "0 to 0.3 eV": 0.75, "0 to 1.5 eV": 0.71}, "shares_at_the_fermi_level_percent": {"Pt 5d": 49, "Pd 4d": 34, "Fe 3d": 6, "the rest": 12}, "states_at_the_fermi_level_per_eV_per_atom_of_its_element": {"Fe 3d": 0.29, "Pd 4d": 0.59, "Pt 5d": 0.63}}, "ground_state": {"method": "r²SCAN", "program": "our DFT code", "energy_above_hull_meV_per_atom": 2, "magnetic_order": "ferromagnetic"}, "notes_on_the_results": {"notes": ["Within 1.5 eV of the Fermi level the density of states, per eV and atom and averaged over about 0.1 eV, is highest (1.62) at −1.40 eV. Within 1.5 eV of the Fermi level it is lowest (0.28) at the upper end of that range."]}, "run_times": {"this_property": ["Our DFT code, r²SCAN single point with density of states (8 atoms, 9×9×9 k-mesh, 17×17×17 k-mesh for the density of states, spin-polarised): 51 s on 16 vCPUs (AMD EPYC)."]}}